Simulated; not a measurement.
{"formula": "CsSbO(OH)4", "space_group": "P-1", "property": "phonon spectrum", "method": {"name": "harmonic phonons by finite displacements in r²SCAN", "program": "The DFT code for the forces and phonopy 4.13 for the interpolation, with our own scripts for the force constants and sums", "known_error": "In our tests of r²SCAN on insulators without moments, the highest optical frequency at Γ, without any longitudinal shift, was typically 1.3% from the measured one (91 crystals) and the entropy at 298 K 1.2% (62), with nine in ten within about 6 and 4%, but one soft polar mode was 30% too low."}, "notes": ["The force constants are from frozen waves at 8 distinct wavevectors, on a superlattice that is at least 13 Å across.", "The LO–TO splitting is from Born charges and ε∞ found by perturbation theory with r²SCAN.", "The optical frequencies at Γ are without the shift of the longitudinal modes.", "The sums over the modes are given whether or not the crystal survives to each temperature, and leave out anharmonicity and thermal expansion.", "An instability between the calculated wavevectors could be missed, as could a weak one to a uniform strain.", "The Debye temperature is that of a Debye spectrum with the same mean frequency, and can lie far from the usual one, which rests on the sound waves.", "The dispersion's lines are in the reciprocal axes of the conventional cell, and run from Γ up to the wave that doubles the primitive cell. A point with * is interpolated, which is least sure for the lowest branches, and can make a real mode imaginary. At ζ = 0 the longitudinal modes have their shift for that direction.", "Wavevectors q are in the reciprocal axes of the conventional cell.", "The values leave out spin–orbit coupling.", "The remaining notes are on the crystal's structure and ground state.", "The gap in r²SCAN is typically 20 to 30% too narrow, by our tests."], "structure": {"cell": {"a": 6.514, "b": 6.559, "c": 7.506, "alpha": 90.54, "beta": 109.49, "gamma": 112.58}, "sites": [["Cs", "2i", 0.1684, 0.0159, 0.2868], ["Sb", "2i", 0.4603, 0.6332, 0.1423], ["O", "2i", 0.2212, 0.5579, 0.2667], ["O", "2i", 0.2477, 0.7308, 0.9358], ["O", "2i", 0.3158, 0.3251, 0.9959], ["O", "2i", 0.3321, 0.4541, 0.6331], ["O", "2i", 0.3679, 0.0573, 0.7222], ["H", "2i", 0.0833, 0.6171, 0.8752], ["H", "2i", 0.2792, 0.5216, 0.3956], ["H", "2i", 0.2733, 0.5435, 0.6886], ["H", "2i", 0.3399, 0.9484, 0.8103]], "relaxed_in": "r²SCAN", "starting_structure": "a calculated one from the Materials Project"}, "values": {"has_imaginary_modes": false, "highest_frequency_cm-1": 3700, "optical_frequencies_at_gamma_cm-1": [52, 57, 68, 70, 71, 77, 93, 100, 113, 139, 152, 155, 172, 227, 228, 229, 232, 252, 263, 264, 286, 304, 317, 321, 328, 353, 361, 441, 454, 484, 495, 529, 534, 548, 552, 569, 585, 598, 618, 621, 634, 736, 751, 789, 800, 802, 820, 989, 1018, 1050, 1080, 1108, 1112, 1138, 1173, 3322, 3325, 3374, 3374, 3405, 3435, 3695, 3696], "highest_longitudinal_frequency_at_gamma_cm-1": 3700, "frequencies_at_zone_boundary_cm-1": {"q = (0, 0, 1/2)": [23, 26, 49, 55, 59, 70, 70, 75, 89, 90, 103, 105, 140, 151, 152, 170, 215, 223, 225, 233, 250, 264, 267, 296, 312, 322, 325, 326, 350, 375, 447, 450, 487, 517, 532, 532, 545, 551, 580, 584, 606, 616, 635, 637, 737, 759, 789, 792, 810, 825, 999, 1013, 1052, 1075, 1105, 1115, 1160, 1162, 3323, 3325, 3379, 3388, 3431, 3435, 3696, 3696], "q = (0, 1/2, 1/2)": [25, 48, 52, 60, 61, 64, 64, 76, 84, 103, 109, 118, 132, 156, 158, 191, 205, 212, 225, 231, 245, 259, 273, 277, 312, 316, 326, 348, 357, 368, 446, 454, 482, 518, 535, 541, 545, 559, 576, 586, 610, 615, 627, 635, 752, 753, 779, 802, 812, 813, 997, 1015, 1061, 1088, 1099, 1117, 1145, 1154, 3327, 3332, 3370, 3395, 3422, 3435, 3696, 3696], "q = (0, 1/2, 0)": [28, 45, 46, 52, 65, 67, 74, 74, 87, 89, 110, 116, 129, 155, 159, 189, 206, 226, 229, 235, 245, 258, 280, 280, 306, 312, 325, 343, 356, 362, 447, 462, 488, 490, 536, 539, 553, 555, 571, 592, 612, 619, 626, 634, 749, 760, 781, 795, 814, 815, 988, 1020, 1072, 1078, 1107, 1110, 1141, 1158, 3325, 3352, 3375, 3384, 3405, 3431, 3696, 3697], "q = (1/2, 0, 0)": [30, 34, 52, 57, 60, 69, 69, 80, 80, 83, 109, 114, 135, 158, 164, 198, 200, 228, 236, 238, 252, 260, 264, 276, 301, 310, 325, 337, 352, 373, 446, 454, 491, 500, 524, 537, 543, 553, 584, 591, 612, 617, 626, 633, 744, 753, 791, 794, 808, 826, 997, 1012, 1065, 1080, 1101, 1113, 1148, 1170, 3327, 3330, 3381, 3382, 3415, 3434, 3696, 3696], "q = (1/2, 0, 1/2)": [32, 53, 54, 58, 59, 67, 67, 69, 77, 98, 105, 118, 129, 158, 163, 194, 201, 218, 233, 243, 249, 264, 275, 279, 309, 312, 320, 337, 353, 368, 444, 450, 482, 507, 539, 540, 552, 553, 585, 594, 597, 613, 630, 633, 751, 752, 785, 791, 818, 820, 1003, 1009, 1065, 1071, 1107, 1109, 1148, 1169, 3323, 3341, 3370, 3382, 3404, 3451, 3695, 3698], "q = (1/2, 1/2, 1/2)": [41, 50, 53, 54, 55, 65, 67, 70, 81, 88, 106, 125, 127, 156, 161, 173, 207, 219, 224, 245, 249, 263, 285, 287, 321, 323, 327, 339, 340, 368, 441, 444, 477, 525, 530, 534, 555, 556, 582, 583, 606, 607, 631, 635, 754, 754, 792, 792, 796, 823, 1005, 1005, 1050, 1086, 1109, 1117, 1154, 1156, 3322, 3327, 3369, 3380, 3404, 3455, 3696, 3699], "q = (1/2, 1/2, 0)": [45, 48, 52, 56, 60, 66, 68, 69, 80, 94, 94, 125, 127, 157, 162, 172, 205, 226, 229, 238, 247, 254, 293, 295, 313, 316, 332, 337, 341, 374, 436, 448, 494, 497, 532, 533, 542, 559, 583, 591, 607, 609, 631, 634, 745, 757, 788, 796, 810, 812, 998, 1005, 1075, 1081, 1104, 1120, 1134, 1169, 3324, 3325, 3371, 3387, 3416, 3437, 3697, 3697]}, "dispersion_cm-1": {"(ζ, 0, 0)": {"ζ = 0": [0, 0, 0, 52, 57, 69, 70, 72, 89, 93, 100, 113, 139, 155, 155, 172, 227, 228, 231, 240, 252, 264, 265, 286, 304, 318, 321, 330, 353, 373, 452, 454, 484, 495, 529, 540, 548, 553, 583, 585, 616, 618, 623, 634, 740, 751, 789, 800, 814, 824, 991, 1018, 1051, 1080, 1108, 1115, 1141, 1173, 3322, 3338, 3374, 3387, 3405, 3448, 3695, 3696], "ζ = 1/4*": [20, 21, 43, 53, 57, 65, 71, 77, 81, 92, 103, 115, 137, 156, 161, 178, 219, 227, 234, 239, 251, 259, 272, 280, 301, 305, 327, 337, 351, 373, 449, 454, 488, 498, 527, 539, 545, 553, 584, 588, 614, 617, 625, 634, 740, 754, 789, 796, 813, 825, 994, 1015, 1057, 1083, 1103, 1115, 1144, 1172, 3324, 3335, 3377, 3384, 3410, 3442, 3696, 3696], "ζ = 1/2": [30, 34, 52, 57, 60, 69, 69, 80, 80, 83, 109, 114, 135, 158, 164, 198, 200, 228, 236, 238, 252, 260, 264, 276, 301, 310, 325, 337, 352, 373, 446, 454, 491, 500, 524, 537, 543, 553, 584, 591, 612, 617, 626, 633, 744, 753, 791, 794, 808, 826, 997, 1012, 1065, 1080, 1101, 1113, 1148, 1170, 3327, 3330, 3381, 3382, 3415, 3434, 3696, 3696]}, "(0, ζ, 0)": {"ζ = 0": [0, 0, 0, 52, 57, 68, 70, 72, 92, 93, 101, 113, 139, 153, 155, 172, 227, 228, 230, 233, 252, 264, 284, 289, 304, 317, 321, 328, 353, 361, 447, 454, 484, 496, 529, 539, 548, 566, 572, 585, 612, 618, 634, 635, 744, 751, 789, 800, 815, 821, 990, 1018, 1056, 1080, 1108, 1113, 1139, 1173, 3322, 3357, 3374, 3379, 3405, 3436, 3695, 3697], "ζ = 1/4*": [16, 23, 44, 53, 57, 65, 71, 75, 86, 97, 106, 115, 132, 155, 157, 177, 219, 227, 229, 234, 249, 261, 280, 286, 306, 309, 325, 338, 354, 362, 446, 458, 486, 494, 533, 539, 547, 563, 571, 589, 612, 619, 631, 634, 746, 755, 786, 797, 815, 818, 989, 1019, 1063, 1080, 1107, 1112, 1138, 1167, 3323, 3355, 3375, 3381, 3405, 3434, 3695, 3697], "ζ = 1/2": [28, 45, 46, 52, 65, 67, 74, 74, 87, 89, 110, 116, 129, 155, 159, 189, 206, 226, 229, 235, 245, 258, 280, 280, 306, 312, 325, 343, 356, 362, 447, 462, 488, 490, 536, 539, 553, 555, 571, 592, 612, 619, 626, 634, 749, 760, 781, 795, 814, 815, 988, 1020, 1072, 1078, 1107, 1110, 1141, 1158, 3325, 3352, 3375, 3384, 3405, 3431, 3696, 3697]}, "(0, 0, ζ)": {"ζ = 0": [0, 0, 0, 52, 57, 70, 70, 74, 84, 93, 100, 113, 139, 153, 155, 172, 227, 228, 229, 234, 252, 264, 266, 287, 304, 321, 324, 331, 353, 375, 441, 454, 484, 509, 529, 534, 548, 561, 571, 585, 607, 618, 634, 638, 744, 751, 789, 800, 808, 820, 995, 1018, 1051, 1080, 1108, 1112, 1145, 1173, 3322, 3325, 3374, 3405, 3417, 3438, 3695, 3697], "ζ = 1/4*": [16, 19, 44, 52, 56, 63, 70, 76, 83, 92, 102, 111, 140, 151, 156, 171, 220, 224, 229, 233, 250, 263, 267, 292, 307, 322, 323, 330, 352, 375, 443, 453, 486, 513, 529, 535, 545, 558, 575, 584, 607, 617, 634, 638, 740, 756, 789, 796, 809, 823, 997, 1015, 1052, 1077, 1107, 1114, 1150, 1170, 3322, 3325, 3376, 3396, 3425, 3437, 3696, 3697], "ζ = 1/2": [23, 26, 49, 55, 59, 70, 70, 75, 89, 90, 103, 105, 140, 151, 152, 170, 215, 223, 225, 233, 250, 264, 267, 296, 312, 322, 325, 326, 350, 375, 447, 450, 487, 517, 532, 532, 545, 551, 580, 584, 606, 616, 635, 637, 737, 759, 789, 792, 810, 825, 999, 1013, 1052, 1075, 1105, 1115, 1160, 1162, 3323, 3325, 3379, 3388, 3431, 3435, 3696, 3696]}}, "density_of_states": {"bin_width_cm-1": 200, "percent_of_modes": [24, 21, 15, 12, 4, 11, 0, 0, 0, 0, 0, 0, 0, 0, 0, 0, 6, 3, 3]}, "mean_frequency_cm-1": 821, "mean_frequency_by_element_cm-1": {"Cs": 63, "Sb": 225, "O": 420, "H": 1662}, "debye_temperature_of_the_mean_frequency_K": 1576, "widest_gap_cm-1": 2149, "branch_groups": [{"branches": 13, "range_cm-1": [0, 140], "kinetic_energy_percent": {"Cs": 46, "O": 31, "Sb": 23}}, {"branches": 17, "range_cm-1": [149, 386], "kinetic_energy_percent": {"O": 82, "Sb": 12}}, {"branches": 2, "range_cm-1": [436, 461], "kinetic_energy_percent": {"H": 85, "O": 15}}, {"branches": 12, "range_cm-1": [477, 644], "kinetic_energy_percent": {"O": 87}}, {"branches": 2, "range_cm-1": [735, 770], "kinetic_energy_percent": {"H": 94}}, {"branches": 4, "range_cm-1": [779, 827], "kinetic_energy_percent": {"H": 96}}, {"branches": 2, "range_cm-1": [988, 1020], "kinetic_energy_percent": {"H": 92}}, {"branches": 2, "range_cm-1": [1049, 1090], "kinetic_energy_percent": {"H": 93}}, {"branches": 2, "range_cm-1": [1098, 1120], "kinetic_energy_percent": {"H": 94}}, {"branches": 2, "range_cm-1": [1134, 1173], "kinetic_energy_percent": {"H": 93}}, {"branches": 2, "range_cm-1": [3322, 3361], "kinetic_energy_percent": {"H": 94}}, {"branches": 4, "range_cm-1": [3368, 3455], "kinetic_energy_percent": {"H": 94}}, {"branches": 2, "range_cm-1": [3695, 3700], "kinetic_energy_percent": {"H": 94}}], "zero_point_energy_meV_per_atom": 152.8, "vibrational_free_energy_meV_per_atom": {"50 K": 152, "100 K": 150, "200 K": 140, "298 K": 125, "600 K": 49, "1000 K": -97}, "vibrational_entropy_J_per_K_mol_atoms": {"50 K": 2.6, "100 K": 6.2, "200 K": 12.5, "298 K": 17.8, "600 K": 29.8, "1000 K": 40.1}, "isochoric_heat_capacity_J_per_K_mol_atoms": {"50 K": 3.8, "100 K": 6.9, "200 K": 11.6, "298 K": 14.7, "600 K": 19.2, "1000 K": 21.3}, "isochoric_specific_heat_at_298_K_J_per_g_K": 0.478, "mean_on_site_force_constant_N_per_m": {"Cs": 36, "Sb": 628, "O": 351, "H": 255}, "rms_displacement_along_one_axis_at_298_K_Å": {"Cs": 0.147, "Sb": 0.118, "O": 0.147, "H": 0.183}, "rms_displacement_along_one_axis_at_0_K_Å": {"Cs": 0.048, "Sb": 0.038, "O": 0.068, "H": 0.136}, "rms_displacement_by_axis_at_298_K_Å": {"Cs": {"a": 0.155, "b": 0.152, "c": 0.14}, "Sb": {"a": 0.132, "b": 0.128, "c": 0.101}, "O": {"a": 0.159, "b": 0.156, "c": 0.135}, "H": {"a": 0.185, "b": 0.185, "c": 0.17}}}, "ground_state": {"method": "r²SCAN", "program": "dft", "energy_above_hull_meV_per_atom": 0, "magnetic_order": "none"}, "notes_on_the_results": {"notes": ["The zone's boundary is listed only where a wave doubles the cell. The softest mode there has 37% of its kinetic energy on Sb, 37% on Cs and 25% on O, and moves the atoms mostly along b. O moves furthest."]}, "run_times": {"this_property": ["r²SCAN single point, 298 runs: from 7 s (22 atoms, 4×4×4 k-mesh) to 23 s (44 atoms, 32 k-points) on 16 vCPUs (AMD EPYC), summing to 70 min.", "r²SCAN DFPT permittivity and Born charges with their ground state (22 atoms, 48 k-points, further k-points of its own for the field's response): 18 s on 16 vCPUs (AMD EPYC).", "phonopy, phonon spectrum and thermal properties from given force constants (22 atoms): 12 s on 4 vCPUs (AMD EPYC).", "phonopy, phonon density of states from given force constants (22 atoms): 6 s on 4 vCPUs (AMD EPYC).", "phonopy, phonon dispersion from given force constants (22 atoms): 2 s on 4 vCPUs (AMD EPYC).", "Together these used 19 vCPU-hours."]}}